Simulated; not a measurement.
{"formula": "Zr6FeAl2", "space_group": "P-62m", "property": "magnetic ground state among collinear orders", "method": {"name": "r²SCAN", "program": "dft", "known_error": "On metals of V to Ni other than oxides and halides in our tests, it told rightly whether a magnet has a net moment or is an antiferromagnet in 82 of 96, made strong magnets' net moments 14% too large on average, and gave moments to 13 of 22 that have no magnetic order."}, "notes": ["The moments are spins alone, and a site's is that within a sphere whose radius is about 0.4 of its atom's shortest bond.", "A label such as Zr2 counts that element's sites, in the structure's order.", "r²SCAN puts the magnetic metals Cr, Fe and Co too low in energy beside many of their compounds, so one that has been made can seem unstable, most of all where that element is among its competing phases.", "r²SCAN can give a metal moments that are too large, or that the real one lacks, and can choose the wrong order."], "caution": "Some of these results are doubtful; see the notes after them.", "structure": {"cell": {"a": 7.952, "c": 3.332}, "sites": [["Zr", "3f", 0.3975, 0, 0], ["Zr", "3g", 0.7493, 0, 0.5], ["Fe", "1a", 0, 0, 0], ["Al", "2d", "1/3", "2/3", 0.5]], "relaxed_in": "r²SCAN", "starting_structure": "a measured one from the Crystallography Open Database"}, "values": {"magnetic_order": "antiferromagnetic", "kind_of_order_is_decided_in_this_method": true, "net_moment_μB_per_formula_unit": 0.0, "site_moments_μB": {"Zr2": [0.13, -0.13], "Fe": [1.46, -1.46]}, "list_of_orders": [{"order": "the ground state's order (spins opposed in none of the Fe–Fe pairs at 3.33 Å and 2/3 at 7.96 Å)", "energy_meV_per_magnetic_atom": -18.6}, {"order": "parallel spins on Fe", "energy_meV_per_magnetic_atom": 0}, {"order": "spins opposed in half of the Fe–Fe pairs at 3.33 Å and 2/3 at 7.96 Å (1.1 μB on Fe)", "energy_meV_per_magnetic_atom": 32}, {"order": "spins opposed in half of the Fe–Fe pairs at 3.33 Å and none at 7.96 Å (1.1 μB on Fe)", "energy_meV_per_magnetic_atom": 39}, {"order": "spins opposed in all of the Fe–Fe pairs at 3.33 Å and 2/3 at 7.96 Å (0.7 μB on Fe)", "energy_meV_per_magnetic_atom": 56}]}, "ground_state": {"method": "r²SCAN", "program": "dft", "energy_above_hull_meV_per_atom": 40}, "notes_on_the_results": {"notes": ["By their coarse meshes of k-points, the list's energies can be several meV off.", "Spins are parallel out to 6.66 Å, and opposed in 2/3 of the Fe–Fe pairs at 7.95 Å and in 2/3 at 8.62 Å. The spins form alternating (100) layers, 6.9 Å apart.", "This is the lowest state found from 11 collinear starts. The list's distances and energies, per Fe, are from rougher runs with fewer k-points, on the structure relaxed from parallel spins. With the two compared states relaxed and with the full k-points, this state lies 15.1 meV per Fe below the state whose large Fe spins are parallel. The list leaves out further states, from +56 up.", "By our own fit to the orders' energies, the couplings compete. So a non-collinear order, which this search leaves out, may be lower."]}}